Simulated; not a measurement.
{"formula": "AuGa2", "space_group": "Fm-3m", "property": "the elastic constants, and the bulk, shear and Young's moduli", "method": {"name": "small strains, starting from the crystal as relaxed in PBEsol", "program": "our DFT code", "run_in": "PBEsol", "as_run": ["Our DFT code strained the relaxed crystal, in PBEsol."], "in_general": "The cell is strained slightly along each independent direction, its atoms are relaxed, and the elastic constants are read from the stresses, in the ground state's own method and magnetic order. The moduli are Hill's means for a dense polycrystal at 0 K. They say how a perfect crystal gives at first, and nothing of when it yields or breaks. Our DFT code, VASP or ABINIT gives the forces and stresses, and our own scripts fit the constants to them. Outside our DFT code they also relax the atoms, and they correct VASP's stress for its cutoff."}, "notes": ["Our DFT code strained the relaxed crystal, in PBEsol."], "values": {"bulk_modulus_in_GPa": 87, "shear_modulus_in_GPa": 19, "Young's_modulus_in_GPa": 53}, "structure": {"cell": {"a": 6.084}, "sites": [["Au", "4a", 0, 0, 0], ["Ga", "8c", 0.25, 0.25, 0.25]], "relaxed_in": "PBEsol", "starting_structure": "a measured one from the Crystallography Open Database"}, "notes_on_the_results": {"notes": ["Elastic constants in GPa (atoms relaxed under strains of about 2%): C₁₁ = 103, C₁₂ = 79.1, C₄₄ = 25.7.", "A polycrystal, by Hill's mean: bulk modulus 87.1 GPa, shear modulus 18.9 GPa, Young's modulus 53.0 GPa, Poisson's ratio 0.40."]}, "run_times": {"this_calculation": ["Our DFT code, PBEsol relaxation in a fixed cell for the elastic constants, 2 runs (3 atoms, 17×17×17 k-mesh, 3 steps): 9 to 13 s each on 16 vCPUs (AMD EPYC)."]}}